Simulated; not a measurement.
{"formula": "BaNdCo2O5", "space_group": "P4/mmm", "property": "electric field gradients and quadrupole couplings", "method": {"name": "r²SCAN+U (U = 2.3 eV on Co)", "program": "our DFT code", "known_error": "In our tests on 74 crystals, none a known magnet or with a U, 83 quadrupole couplings lay typically 10% from the measured ones, but small ones can be far off, and in four salts with nearly degenerate d orbitals Fe's Mössbauer splittings were mostly 1.6 to 3 times too large."}, "notes": ["The gradients are for atoms at rest. Vzz is the tensor's principal value of largest size. A coupling is the size of eQVzz/h, for the isotope's tabulated quadrupole moment Q (Stone, IAEA, INDC(NDS)-0833, 2021). A site's number counts its element's sites in the structure's order.", "The gradients are those of the magnetic state, whose order, uneven filling of the orbitals or slight distortion can give a site a gradient or an asymmetry that the structure's symmetry forbids. Where it makes a site's atoms differ, the largest is given. An NQR line leaves out the hyperfine field of that order, which would split it.", "In our tests on five metals of lanthanides with 4f in the core, each relaxed in both codes, our DFT code's and VASP's gradients at atoms other than the lanthanide and Pt differed by up to a quarter, and small ones and their asymmetries by more.", "Any hyperfine field from the 4f moments of Nd is left out.", "The remaining notes are on the crystal's structure and ground state.", "A real form can lie above another if it is made at high pressure or temperature. DFT can also misrank two forms, as r²SCAN puts rutile above anatase, and hcp Co above bcc.", "Nd is calculated as trivalent, with its 4f electrons held in the core, so their moment and levels are left out. Its PAW file is pslibrary's, regenerated with an added f projector that was set by agreement with VASP.", "r²SCAN+U can choose the wrong magnetic order, or give one to a crystal that really has none.", "With a U, an order of the d orbitals can distort a crystal far more than it really does."], "caution": "Some of these results are doubtful; see the notes after them.", "structure": {"cell": {"a": 3.928, "c": 7.66}, "sites": [["Ba", "1a", 0, 0, 0], ["Nd", "1b", 0, 0, 0.5], ["Co", "2h", 0.5, 0.5, 0.2555], ["O", "1c", 0.5, 0.5, 0], ["O", "4i", 0, 0.5, 0.3037]], "relaxed_in": "r²SCAN+U (U = 2.3 eV on Co)", "starting_structure": "a measured one from the Crystallography Open Database"}, "values": {"sites": {"Ba": {"Vzz_1e21_V_per_m2": 8.36, "asymmetry": 0.01, "isotope": "137Ba", "quadrupole_coupling_size_MHz": 47.7, "highest_NQR_line_MHz": 23.9}, "Nd": {"Vzz_1e21_V_per_m2": null}, "Co": {"Vzz_1e21_V_per_m2": 4.91, "asymmetry": 0.05, "Vzz_axis": "along c (towards a neighbouring O)", "isotope": "59Co", "quadrupole_coupling_size_MHz": 49.9, "highest_NQR_line_MHz": 10.7}, "O1": {"Vzz_1e21_V_per_m2": 6.34, "asymmetry": 0.01, "isotope": "17O", "quadrupole_coupling_size_MHz": 3.93, "highest_NQR_line_MHz": 1.18}, "O2": {"Vzz_1e21_V_per_m2": 10.1, "asymmetry": 0.44, "isotope": "17O", "quadrupole_coupling_size_MHz": 6.22, "highest_NQR_line_MHz": 1.8}}}, "ground_state": {"method": "r²SCAN+U", "program": "our DFT code", "energy_above_hull_meV_per_atom": 15, "magnetic_order_without_4f_moments": "antiferromagnetic"}, "notes_on_the_results": {"notes": ["In 10²¹ V/m², Vzz comes out as −7.57 (asymmetry 0.07) at Nd. That isn't given as a value, since the 4f electrons are frozen as a round shell, which leaves out their own gradient.", "By Löwdin's projections, Co's d orbitals hold 7.20 electrons, and dxy + dx²−y² − (dxz + dyz)/2 − dz² is +0.08, with z along the axis of Vzz. These counts move charge from anions to cations, so they compare only between sites with like neighbours, and to about 0.03 electron. A positive imbalance makes Vzz more positive, but uneven p orbitals, which aren't counted, often outweigh it.", "At Ba, O1 and O2, a coarser mesh of k-points may change the gradient by up to a quarter, or by 0.04 × 10²¹ V/m² where it is small.", "The remaining notes are on the crystal's structure and ground state.", "The crystal's relaxation began in space group Pmmm with 9 atoms in the primitive cell, and ended within 0.03 Å of the higher symmetry of space group P4/mmm.", "Another structure of this formula, one from the Materials Project in space group Fmmm, lies 15 meV per atom below the crystal.", "The electrons with a U may settle in several states, and this is the lowest that a search found in this cell.", "The crystal comes out as a metal with its U, which suits insulators: a U favours moments, and an order of charges or orbitals that would open a gap can be missed."]}, "run_times": {"this_property": ["Our DFT code, r²SCAN+U single point with electric field gradients, 2 runs (9 atoms, spin-polarised): 1.9 min (1,568 k-points) and 3.9 min (3,360 k-points) on 16 vCPUs (AMD EPYC).", "Our DFT code, r²SCAN+U single point (9 atoms, 800 k-points, spin-polarised): 70 s on 16 vCPUs (AMD EPYC).", "Together these used 1.9 vCPU-hours."]}}